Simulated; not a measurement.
{"formula": "TiRh2Cu", "space_group": "P4/mmm", "property": "Bader charges", "method": {"name": "r²SCAN, with Bader's analysis of the density", "program": "our DFT code", "known_error": "In our tests on over 100 crystals, our DFT code's and VASP's mean charges of an element differed by 0.01 e in the median, and by about 0.3 e at most, in perchlorates, where our DFT code's match a calculation with all the electrons."}, "notes": ["A Bader charge is not an oxidation state: in a salt it's usually smaller, and in an alloy it also counts how the atoms share the space.", "Our own script averages the atoms' charges, and gives any maximum of the density on a bond between two like atoms of a non-metal or metalloid to those atoms.", "Electrons between the atoms, as in an electride, count as an atom's unless the density has a maximum there."], "values": {"mean_charges_e": {"Ti": 1.53, "Rh": -0.74, "Cu": -0.06}, "mean_basin_volumes_Å3": {"Ti": 9.0, "Rh": 16.6, "Cu": 11.5}}, "structure": {"cell": {"a": 3.922, "c": 3.492}, "sites": [["Ti", "1a", 0, 0, 0], ["Rh", "2e", 0, 0.5, 0.5], ["Cu", "1c", 0.5, 0.5, 0]], "relaxed_in": "r²SCAN", "starting_structure": "a calculated one from the Alexandria database"}, "ground_state": {"method": "r²SCAN", "program": "our DFT code", "energy_above_hull_meV_per_atom": 10, "magnetic_order": "none"}, "run_times": {"this_property": ["Our DFT code, r²SCAN single point with Bader charges (4 atoms, 3,744 k-points): 20 s on 4 vCPUs (AMD EPYC)."]}}